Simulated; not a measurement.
{"conductor": "Ir (fcc)", "grain_boundary": "asymmetric 50.1° boundary (2 -3 0)/(-2 8 -7) (Σ39)", "series": ["Asymmetric high-angle grain boundaries in Ir (fcc)", "The asymmetric 50.1° boundary (2 -3 0)/(-2 8 -7) (Σ39) in cubic conductors"], "method_of_the_energies": "Plane-wave PAW DFT in our DFT code, at 0 K, without vibrations or spin–orbit coupling. The periodic cell has 170 atoms, and two boundaries about 15 Å apart, which an inversion makes alike. r²SCAN relaxed its atoms (to 0.015 eV/Å, on a coarser mesh, and without the program's test for saddles) and its third vector. The energies are single points on a mesh of 24 k-points in the whole zone, in a single layer along the normal, with a Gaussian smearing of 0.15 eV extrapolated to none, and with the search for lower electronic states on. Those in PBEsol and RPBE are on r²SCAN's structures, scaled evenly to each method's own bulk volume. The plane waves fade out smoothly around 570 eV in r²SCAN, 450 eV in PBEsol and 450 eV in RPBE. The boundary's energy is the excess over the perfect crystal, on the same k-points in the plane, so that much of their error cancels.", "method_of_the_resistance": "Landauer transmission at zero bias between two semi-infinite perfect crystals, from plane-wave PAW DFT in our DFT code, in r²SCAN, PBEsol, LAK (the meta-GGA of Lebeda, Aschebrock and Kümmel) and PBEsol+SOC (with spin–orbit coupling), all on one structure. The junction's potential comes from a slab of 255 atoms, with about 15 Å or more of each crystal, k-points that span 38 Å or more, a Gaussian smearing of 0.1 eV and no search for lower electronic states. Each crystal's potential comes from a bulk run of its own. The plane waves fade out smoothly around 570 eV in r²SCAN, 330 eV in PBEsol, 570 eV in LAK and 330 eV in PBEsol+SOC. The conductance per area, G, is averaged over the electrons' energies at 300 K, with the atoms at rest, and is summed over 72 inequivalent k-points in r²SCAN, on a fixed mesh of 14×10. With G₁ and G₂ the perfect crystals' ballistic conductances, the specific resistance is 1/G − (1/G₁ + 1/G₂)/2, a formula that takes the arriving electrons' directions to be randomised. 1 fΩ m² is 10⁻¹⁵ Ω m². The junction is one boundary of the periodic cell, cut midway to the next on each side, and not relaxed again. The program's second, refined self-consistent run was left out.", "structure_found_by": "Learned potentials only proposed the structures. 2 independent searches, and one more from their best, made 2,450 trials on the learned NEP89 and PET-MAD-XS, many with annealing, that varied the grains' slide and the boundary's number of atoms. The learned PET-MAD ranked the best. r²SCAN relaxed 5 candidates, and this is the lowest that ended soundly, as the relaxation's mesh ranked them. No larger repeat was tried, and the search kept the boundary to a layer about 10 Å thick.", "tests": "These tests began from our usual meshes, which have a single layer of k-points along the normal. We tested one randomly drawn high-angle boundary in each of nine conductors, in r²SCAN. Grains about 1.7 times as thick changed the energy by at most 3%. Outside MoSi2, they changed the resistance by 4% in Cu and by under 2% in the rest. In six, 18 Å of each crystal in place of 11, and a finer sum over k-points, each changed the resistance by under 1%. MoSi2's changed by 7% with a longer slab and by 2% with a finer sum. Searches twice as long, from other seeds, changed the energy by at most 1.9% for eight boundaries in elemental metals and eight in compounds, but two of their resistances by 5 and 9%. For one boundary each in CoAl, RhAl, IrAl, NiSi and NiSi2, 22 Å of each crystal in place of 15 changed the resistance by at most 0.4%, though a crystal's potential had strayed by up to 0.5 eV. On 15 ordered grain boundaries in 11 conductors, 25 Å of each crystal in the slab changed the resistance by at most 0.5%. As a second code, SIESTA with TBtrans repeated 21 of our smaller general boundaries and faults in PBEsol, on the same structures and by the same formula. Of those, 9 had guests, and all were drawn at random. Our DFT code's whole resistance differed from SIESTA's by a median 0.9%, and by at most 19%.", "lab_check": "This method missed its lab check. As a share of what measured polycrystals show for each boundary crossed, which is itself uncertain by up to twofold, the median resistance of three to five clean general boundaries was about 110% in Al, 30% in Cu and 30% in Ni. Against less certain measurements it was about 110% in Ag, 50% in Au and 90% in Mo. In Zn the search gave too few boundaries to compare. Earlier studies by this method missed too, as real boundaries in bulk metals resisted more than the calculated ones. These energies haven't been compared with measurements.", "geometry": {"chosen": "At random, from the boundaries with unlike planes on the two sides that fit a small periodic cell, are turned by over 15° and lie over 10° from a symmetric one, leaving out those near Σ3 to Σ11. It stands for a general boundary, but isn't a draw from a real film's.", "lower grain": {"plane": "(2 -3 0)", "along_x": "[3 2 1]"}, "upper grain": {"plane": "(-2 8 -7)", "along_x": "[-3 1 2]"}, "disorientation_deg": 50.1, "that_smallest_equivalent_rotation's_axis_from_the_boundary's_normal_deg": 90, "sigma": 39, "largest_strain_of_either_grain_in_the_plane_percent": 0.0, "r²SCAN_lattice_constants_A": [3.845, 3.845, 3.845]}, "energy_J_m2": {"r²SCAN": 1.88, "PBEsol": 2.04, "RPBE": 1.72}, "resistance": {"r²SCAN": {"specific_resistance_fOhm_m2": 0.597, "conductance_per_fOhm_m2": 0.9151, "perfect_crystal's_ballistic_conductance_per_fOhm_m2": {"lower grain": 2.04, "upper grain": 2.0}, "percent_of_channels_reflected": {"lower grain": 55.2, "upper grain": 54.2}, "percent_that_must_reflect_for_want_of_a_channel_at_the_same_wavevector_of_this_cell": {"lower grain": 4.0, "upper grain": 2.0}, "change_in_the_resistance_on_every_other_k_point_percent": -0.5}, "PBEsol": {"specific_resistance_fOhm_m2": 0.585, "conductance_per_fOhm_m2": 0.928, "perfect_crystal's_ballistic_conductance_per_fOhm_m2": {"lower grain": 2.05, "upper grain": 2.01}, "percent_of_channels_reflected": {"lower grain": 54.7, "upper grain": 53.8}, "percent_that_must_reflect_for_want_of_a_channel_at_the_same_wavevector_of_this_cell": {"lower grain": 4.0, "upper grain": 2.0}, "change_in_the_resistance_on_every_other_k_point_percent": -0.8}, "LAK": {"specific_resistance_fOhm_m2": 0.625, "conductance_per_fOhm_m2": 0.8869, "perfect_crystal's_ballistic_conductance_per_fOhm_m2": {"lower grain": 2.02, "upper grain": 1.96}, "percent_of_channels_reflected": {"lower grain": 56.0, "upper grain": 54.8}, "percent_that_must_reflect_for_want_of_a_channel_at_the_same_wavevector_of_this_cell": {"lower grain": 4.0, "upper grain": 2.0}, "change_in_the_resistance_on_every_other_k_point_percent": -0.2}, "PBEsol+SOC": {"specific_resistance_fOhm_m2": 0.626, "conductance_per_fOhm_m2": 0.8732, "perfect_crystal's_ballistic_conductance_per_fOhm_m2": {"lower grain": 1.94, "upper grain": 1.91}, "percent_of_channels_reflected": {"lower grain": 55.0, "upper grain": 54.4}, "percent_that_must_reflect_for_want_of_a_channel_at_the_same_wavevector_of_this_cell": {"lower grain": 4.0, "upper grain": 3.0}, "change_in_the_resistance_on_every_other_k_point_percent": -0.7}}, "its_range_across_methods_as_percent_of_their_mean": 6.8, "resistivity_that_one_such_boundary_across_a_line_every_10_nm_would_add_uOhm_cm": {"r²SCAN": 5.97, "PBEsol": 5.85, "LAK": 6.25, "PBEsol+SOC": 6.26}, "resistance_over_that_of_a_wall_that_scatters_every_electron_at_random": {"r²SCAN": 1.2, "PBEsol": 1.2, "LAK": 1.2, "PBEsol+SOC": 1.2}, "copper_by_the_same_methods": {"of": "the same boundary", "specific_resistance_fOhm_m2": {"r²SCAN": 0.241, "PBEsol": 0.239, "LAK": 0.248}, "this_one's_over_that": {"r²SCAN": 2.5, "PBEsol": 2.4, "LAK": 2.5}}, "another_form_of_this_boundary": {"about": "In r²SCAN, the next form, as the relaxation's mesh ranked them.", "energy_J_m2": 1.88, "specific_resistance_fOhm_m2": 0.594}, "the_boundary": {"about": "In r²SCAN, against the perfect crystal with as many atoms. An atom is disturbed if its dozen or so nearest neighbours lie, as a root mean square, over 0.27 Å from their places on either side.", "repeat's_area_A2": 80.0, "excess_volume_A3_per_A2": 0.38, "disturbed_atoms_per_nm2": 40.0, "thickness_of_their_layer_A": 8.0, "change_in_pairs_within_3.28_A_per_nm2": {"Ir–Ir": -25.0}, "shortest_distances_A": {"Ir–Ir": {"here": 2.49, "in_the_bulk": 2.72}}, "roomiest_hole's_distance_to_its_atoms_A": {"here": 2.29, "in_the_bulk": 1.92}}, "structure": {"repeat_in_the_plane_A": [[7.1933, 0.0, 0.0], [3.0828, 11.1153, 0.0]], "lower_crystal": {"fills_the_heights_below_A": -0.267, "vectors_A": [[1.0276, 3.7051, 0.0], [-6.1657, 3.7051, 0.0], [-2.569, 0.7125, 0.5332]], "atoms_A": [["Ir", 0.0, 0.0, 0.0]]}, "atoms_between_A": [["Ir", 1.027, 3.707, -0.021], ["Ir", 0.0, 0.0, 0.0], ["Ir", 2.056, 7.409, 0.021], ["Ir", 5.653, 4.412, 0.528], ["Ir", 4.624, 0.714, 0.531], ["Ir", 6.677, 8.122, 0.532], ["Ir", 2.058, 1.429, 1.055], ["Ir", 3.081, 5.124, 1.061], ["Ir", 4.114, 8.837, 1.074], ["Ir", 6.683, 2.128, 1.584], ["Ir", 7.704, 5.837, 1.601], ["Ir", 8.737, 9.556, 1.613], ["Ir", 4.107, 2.845, 2.129], ["Ir", 5.139, 6.553, 2.137], ["Ir", 6.163, 10.267, 2.144], ["Ir", 1.533, 3.571, 2.648], ["Ir", 3.595, 10.97, 2.667], ["Ir", 2.578, 7.269, 2.672], ["Ir", 7.185, 7.982, 3.173], ["Ir", 6.163, 4.263, 3.196], ["Ir", 5.133, 0.58, 3.203], ["Ir", 3.59, 4.981, 3.721], ["Ir", 2.553, 1.289, 3.732], ["Ir", 4.623, 8.698, 3.76], ["Ir", 7.184, 1.973, 4.254], ["Ir", 8.213, 5.704, 4.27], ["Ir", 9.271, 9.428, 4.278], ["Ir", 4.607, 2.702, 4.791], ["Ir", 5.651, 6.405, 4.803], ["Ir", 6.696, 10.131, 4.805], ["Ir", 1.993, 3.431, 5.311], ["Ir", 4.128, 10.801, 5.355], ["Ir", 3.1, 7.142, 5.377], ["Ir", 7.788, 7.862, 5.731], ["Ir", 6.621, 4.109, 5.867], ["Ir", 5.685, 0.433, 5.877], ["Ir", 4.018, 4.861, 6.322], ["Ir", 5.209, 8.464, 6.388], ["Ir", 3.092, 1.172, 6.4], ["Ir", 7.707, 1.884, 6.911], ["Ir", 8.577, 5.593, 6.958], ["Ir", 2.642, 9.184, 7.098], ["Ir", 5.144, 2.569, 7.44], ["Ir", 7.296, 10.09, 7.463], ["Ir", 4.781, 10.603, 7.938], ["Ir", 2.539, 3.298, 7.946], ["Ir", 5.824, 5.56, 7.954], ["Ir", 7.247, 7.674, 8.165], ["Ir", 6.209, 0.344, 8.541], ["Ir", 3.264, 5.685, 8.769], ["Ir", 4.678, 7.991, 8.915], ["Ir", 3.67, 0.953, 9.16], ["Ir", 1.19, 1.654, 9.39], ["Ir", 6.27, 3.484, 9.552], ["Ir", 7.868, 5.614, 9.622], ["Ir", 9.332, 7.924, 9.74], ["Ir", 3.636, 10.12, 10.142], ["Ir", 3.648, 3.474, 10.323], ["Ir", 5.224, 5.738, 10.538], ["Ir", 6.739, 7.962, 10.708], ["Ir", 8.198, 10.24, 10.762], ["Ir", 6.644, 1.314, 11.142], ["Ir", 1.101, 3.516, 11.264], ["Ir", 2.652, 5.772, 11.4], ["Ir", 4.173, 8.014, 11.604], ["Ir", 5.727, 10.235, 11.746], ["Ir", 4.096, 1.353, 11.842], ["Ir", 5.68, 3.59, 12.137], ["Ir", 7.279, 5.825, 12.293], ["Ir", 8.788, 8.082, 12.426], ["Ir", 3.143, 10.29, 12.708], ["Ir", 1.579, 1.396, 12.837], ["Ir", 3.136, 3.63, 12.967], ["Ir", 4.688, 5.874, 13.2], ["Ir", 6.229, 8.112, 13.37], ["Ir", 7.767, 10.344, 13.513], ["Ir", 6.201, 1.455, 13.742], ["Ir", 7.753, 3.706, 13.888], ["Ir", 2.122, 5.93, 14.06], ["Ir", 3.659, 8.145, 14.266], ["Ir", 5.193, 10.38, 14.424], ["Ir", 3.645, 1.504, 14.56], ["Ir", 5.195, 3.73, 14.809], ["Ir", 6.732, 5.986, 14.939], ["Ir", 8.286, 8.199, 15.112], ["Ir", 9.816, 10.431, 15.355], ["Ir", 1.085, 1.55, 15.488]], "upper_crystal": {"fills_the_heights_above_A": 15.577, "vectors_A": [[-7.1933, 0.0, 0.0], [-3.0828, -11.1153, 0.0], [1.5414, 2.2326, 0.1777]], "atoms_A": [["Ir", 1.085, 1.55, 15.488]]}}, "run_times": ["r²SCAN relaxation of the bulk, in our DFT code (1 atoms): 6 s on 16 vCPUs (AMD EPYC).", "search for the boundary's low forms, on the learned potentials NEP89, PET-MAD-XS and PET-MAD, 3 runs: 1,860 to 1,951 s each on 32 vCPUs (AMD EPYC).", "r²SCAN relaxation of a form of the boundary, in our DFT code, 5 runs (168 to 170 atoms): 243 to 771 s each on 16 vCPUs (AMD EPYC, AMD EPYC 9R45, Intel Xeon, Intel Xeon 6975P-C).", "r²SCAN single points of the grains' perfect crystals, in our DFT code (1 atoms): 7 s on 16 vCPUs (AMD EPYC).", "r²SCAN single point of the bicrystal, in our DFT code, 2 runs (168 to 170 atoms): 64 to 69 s each on one H100.", "r²SCAN single points of the grains' perfect crystals, in our DFT code (1 atoms): 24 s on one H100.", "PBEsol relaxation of the bulk, in our DFT code (1 atoms): 6 s on 16 vCPUs (AMD EPYC).", "PBEsol single point of the bicrystal, in our DFT code (170 atoms): 26 s on one H100.", "PBEsol single points of the grains' perfect crystals, in our DFT code (1 atoms): 12 s on one H100.", "RPBE relaxation of the bulk, in our DFT code (1 atoms): 9 s on 16 vCPUs (AMD EPYC).", "RPBE single point of the bicrystal, in our DFT code (170 atoms): 33 s on one H100.", "RPBE single points of the grains' perfect crystals, in our DFT code (1 atoms): 12 s on one H100.", "r²SCAN transmission in our DFT code, 2 runs (254 to 255 atoms): 231 to 284 s each on one H100.", "PBEsol transmission in our DFT code (255 atoms): 182 s on one H100.", "LAK transmission in our DFT code (255 atoms): 242 s on one H100.", "PBEsol+SOC transmission in our DFT code (255 atoms): 1,066 s on one H100."]}